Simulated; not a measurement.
{"formula": "MgHfRhPd", "space_group": "F-43m", "property": "orbital make-up of the electronic states", "method": {"name": "r²SCAN, with Löwdin's projections of the states", "program": "our DFT code", "known_error": "In our tests on 61 crystals, our DFT code and VASP agreed within 0.05 eV on a centre and 1 point on a share nine times in ten, but another choice of orbitals often changes a share by 10 to 60% of itself, and typically moves a centre by 0.1 eV, or by 0.3 for an early metal's d and 0.7 for a metal's p."}, "notes": ["Our DFT code projects the states on free atoms' orbitals, made orthogonal by Löwdin's method, and our own script averages over energy, so counts and shares are approximate.", "A shell's centre is the mean energy of the middle 80% of its filled states, over all its element's atoms, and its marks are the means around their 10% and 90% points. Its count includes its share of the bonds, so a formally empty shell has one too.", "Energies are from the Fermi level, and states are counted down to −12 eV, or −17 for Hf 5d. A shell may have gaps between its marks, so its centre is a mean and needn't be a level. Weight in a distant band can pull a mark far out, and the centre too.", "Densities of states are of both spins, and are converged to about 5%, except beside narrow peaks and in dips. Those at the Fermi level are averaged over about 0.1 eV, so beside a steep edge they take in its tail.", "The rest of the states lies in shells that aren't named, such as most elements' outer s, or in no orbital, as between the atoms. Most metals' empty p shells aren't projected on, so their neighbours' counts and shares take in part of that weight.", "These states are calculated without spin–orbit coupling, which would split Hf 5d."], "values": {"filled_shells": {"Hf 5d": {"electrons_per_atom": 3.0, "centre_eV": -3.02, "lower_mark_eV": -5.0, "upper_mark_eV": -0.4}, "Rh 4d": {"electrons_per_atom": 8.5, "centre_eV": -2.84, "lower_mark_eV": -4.5, "upper_mark_eV": -1.8}, "Pd 4d": {"electrons_per_atom": 9.3, "centre_eV": -4.0, "lower_mark_eV": -5.0, "upper_mark_eV": -2.4}}, "states_at_the_fermi_level_per_eV_per_atom": 0.51, "mean_states_per_eV_per_atom_in_ranges_from_the_fermi_level": {"−1.5 to 0 eV": 0.39, "−0.3 to 0 eV": 0.68, "0 to 0.3 eV": 0.55, "0 to 1.5 eV": 0.54}, "shares_at_the_fermi_level_percent": {"Hf 5d": 34, "Rh 4d": 20, "Pd 4d": 12, "the rest": 34}, "states_at_the_fermi_level_per_eV_per_atom_of_its_element": {"Hf 5d": 0.69, "Rh 4d": 0.4, "Pd 4d": 0.25}}, "structure": {"cell": {"a": 6.405}, "sites": [["Mg", "4a", 0, 0, 0], ["Hf", "4b", 0.5, 0.5, 0.5], ["Rh", "4c", 0.25, 0.25, 0.25], ["Pd", "4d", 0.75, 0.75, 0.75]], "relaxed_in": "r²SCAN", "starting_structure": "a calculated one from the Alexandria database"}, "ground_state": {"method": "r²SCAN", "program": "our DFT code", "energy_above_hull_meV_per_atom": 55, "magnetic_order": "none"}, "notes_on_the_results": {"notes": ["Within 1.5 eV of the Fermi level the density of states, per eV and atom and averaged over about 0.1 eV, is highest (0.72) at −0.20 eV. It stays above half of that from −0.42 to +1.38 eV. Within 1.5 eV of the Fermi level it is lowest (0.19) at −0.60 eV."]}, "run_times": {"this_property": ["Our DFT code, r²SCAN single point with density of states (4 atoms, 10×10×10 k-mesh, 18×18×18 k-mesh for the density of states): 13 s on 4 vCPUs (AMD EPYC)."]}}